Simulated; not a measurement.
{"formula": "C19H16N4O", "space_group": "Cc", "property": "Bader charges", "method": {"name": "r²SCAN+rVV10, with Bader's analysis of the density", "program": "our DFT code", "known_error": "In our tests on over 100 crystals, our DFT code's and VASP's mean charges of an element differed by 0.01 e in the median, and by about 0.3 e at most, in perchlorates, where our DFT code's match a calculation with all the electrons."}, "notes": ["Sites are numbered by element in the order of the structure's list, and are given only where an element's atoms differ by 0.05 e or more.", "A Bader charge is not an oxidation state: in a salt it's usually smaller, and in an alloy it also counts how the atoms share the space.", "Our own script averages the atoms' charges, and gives any maximum of the density on a bond between two like atoms of a non-metal or metalloid to those atoms.", "The remaining notes are on the crystal's structure and ground state.", "In a crystal of molecules, the gap in r²SCAN+rVV10 was typically 35 to 45% narrower than by G₀W₀ in our tests."], "structure": {"cell": {"a": 13.809, "b": 14.452, "c": 7.975, "beta": 101.12}, "sites": [["C", "4a", 0, 0.0185, 0], ["C", "4a", 0.0061, 0.3452, 0.0685], ["C", "4a", 0.0144, 0.4095, 0.9413], ["C", "4a", 0.0147, 0.2523, 0.2993], ["C", "4a", 0.0607, 0.1061, 0.6534], ["C", "4a", 0.0598, 0.328, 0.2392], ["C", "4a", 0.0811, 0.1886, 0.7456], ["C", "4a", 0.1397, 0.0454, 0.6394], ["C", "4a", 0.1375, 0.3779, 0.344], ["C", "4a", 0.1783, 0.2088, 0.8192], ["C", "4a", 0.2373, 0.0661, 0.7111], ["C", "4a", 0.2555, 0.1484, 0.8013], ["C", "4a", 0.3029, 0.4386, 0.885], ["C", "4a", 0.3592, 0.223, 0.3867], ["C", "4a", 0.3688, 0.1579, 0.2629], ["C", "4a", 0.3696, 0.3978, 0.0399], ["C", "4a", 0.4292, 0.2213, 0.5375], ["C", "4a", 0.4461, 0.0932, 0.2889], ["C", "4a", 0.4722, 0.4361, 0.0621], ["H", "4a", 0.0226, 0.2364, 0.7592], ["H", "4a", 0.0341, 0.218, 0.4214], ["H", "4a", 0.0732, 0.46, 0.9618], ["H", "4a", 0.1379, 0.0825, 0.0064], ["H", "4a", 0.1565, 0.3561, 0.4782], ["H", "4a", 0.1944, 0.2727, 0.8905], ["H", "4a", 0.2542, 0.468, 0.5429], ["H", "4a", 0.2969, 0.0198, 0.6979], ["H", "4a", 0.2993, 0.2728, 0.3665], ["H", "4a", 0.3155, 0.1573, 0.1438], ["H", "4a", 0.3311, 0.1662, 0.8574], ["H", "4a", 0.3375, 0.4093, 0.1535], ["H", "4a", 0.3711, 0.3227, 0.0211], ["H", "4a", 0.3896, 0.3286, 0.6985], ["H", "4a", 0.4527, 0.0443, 0.1884], ["H", "4a", 0.4559, 0.4293, 0.4243], ["O", "4a", 0.3019, 0.4089, 0.738], ["N", "4a", 0.1, 0.03, 0.0474], ["N", "4a", 0.182, 0.4476, 0.2899], ["N", "4a", 0.2478, 0.4903, 0.418], ["N", "4a", 0.438, 0.2773, 0.6795]], "relaxed_in": "r²SCAN+rVV10", "starting_structure": "a measured one from the Crystallography Open Database"}, "values": {"mean_charges_e": {"C": 0.18, "H": 0.15, "O": -1.26, "N": -1.11}, "charges_of_unlike_sites_e": {"C1": 0.4, "C2": -0.02, "C3": -0.02, "C4": 0.43, "C5": -0.04, "C6": 0.01, "C7": -0.07, "C8": 0.41, "C9": 0.64, "C10": -0.07, "C11": -0.01, "C12": -0.05, "C13": 1.5, "C14": -0.02, "C15": -0.05, "C16": 0.02, "C17": 0.39, "C18": -0.05, "C19": 0.0, "H1": 0.07, "H2": 0.12, "H3": 0.07, "H4": 0.47, "H5": 0.07, "H6": 0.04, "H7": 0.52, "H8": 0.07, "H9": 0.05, "H10": 0.04, "H11": 0.04, "H12": 0.05, "H13": 0.04, "H14": 0.54, "H15": 0.05, "H16": 0.09, "N1": -1.33, "N2": -0.8, "N3": -0.95, "N4": -1.37}, "mean_basin_volumes_Å3": {"C": 10.6, "H": 5.9, "O": 16.7, "N": 14.2}}, "ground_state": {"method": "r²SCAN+rVV10", "program": "our DFT code", "energy_above_hull_meV_per_atom": 196, "magnetic_order": "none"}, "notes_on_the_results": {"notes": ["The basins leave out 5% of the cell, where the density is under 0.001 electrons per bohr³."]}, "run_times": {"this_property": ["Our DFT code, r²SCAN+rVV10 single point with Bader charges (80 atoms, 60 k-points): 63 s on 16 vCPUs (Intel Xeon)."]}}